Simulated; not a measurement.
{"formula": "Rh4CuGe2", "space_group": "R-3m", "property": "optical response and colour of a metal", "method": {"name": "r²SCAN", "program": "dft", "known_error": "In our tests on 21 metals, its reflectance near 633 nm missed the measured one by 4 percentage points in the median, but by 19 to 28 in copper, TiN and AuAl₂, and in an earlier test by 38 in VN."}, "notes": ["The spectrum is that of independent particles, without local fields or spin–orbit coupling. The free electrons' damping isn't calculated, but taken as 0.1 eV. The transitions between bands are smeared by 0.1 eV, and their lifetimes, which would smooth peaks and dips, are left out.", "A reflectance is a flat surface's at normal incidence, and the colour is that of its mirror reflection in daylight. They and ε are means over polarisations. The film is free-standing and has that mean ε, and the sunlight is AM1.5G. The sphere is far smaller than the wavelength, and a value for a range is a mean over photon energy.", "The lowest plasmon is taken as the first energy at which ε₁ rises through zero with an ε₂ under 2, or under 5 if that zero is sharp. The strongest peak of energy loss can lie far higher. Over 8 eV ε₁ often grazes zero, so the plasmon can be many eV wide, and another zero could have counted. Its energy hasn't been tested against measurement."], "structure": {"cell": {"a": 4.117, "c": 20.215}, "sites": [["Rh", "6c", 0, 0, 0.1258], ["Rh", "6c", 0, 0, 0.3764], ["Cu", "3a", 0, 0, 0], ["Ge", "6c", 0, 0, 0.2473]], "relaxed_in": "r²SCAN", "starting_structure": "a calculated one from the Alexandria database"}, "values": {"unscreened_plasma_energy_of_free_electrons_eV": 5.65, "least_unscreened_plasma_energy_over_polarisations_eV": 5.34, "polarisation_of_plasmon_and_onset": "none, as they are those of the mean ε", "lowest_plasmon_eV": 20.32, "interband_onset_eV": null, "reflectance_percent": {"450 nm": 43, "550 nm": 53, "633 nm": 52, "650 nm": 52}, "permittivity_at_633_nm": {"ε1": -0.96, "ε2": 17}, "interband_ε2": {"0.5 eV": 62, "0.75 eV": 32, "1 eV": 26, "1.25 eV": 18, "1.5 eV": 15, "2 eV": 17, "3 eV": 12, "5 eV": 8.0}, "plasmonic_quality_−ε1/ε2_at_633_nm": 0.06, "colour_CIELAB": {"L*": 78, "a*": -4, "b*": 8, "C*": 9}, "sunlight_absorbed_by_an_opaque_piece_percent": 39, "daylight_through_a_10_nm_film_percent": 27, "width_of_hyperbolic_range_eV": 0.0, "absorption_of_a_small_sphere_in_water_um2_per_um3": {"400 to 700 nm": 18, "700 to 1350 nm": 6.7}, "mean_interband_ε2_from_800_to_2500_nm": 27}, "ground_state": {"method": "r²SCAN", "program": "dft", "energy_above_hull_meV_per_atom": 15, "magnetic_order": "none"}, "notes_on_the_results": {"notes": ["The free electrons' plasma energy is 5.65 eV (5.8 across c and 5.3 along c). The mean ε₁ first rises through zero at 2.71 eV, but with an ε₂ of 11 that is too damped to count as a plasmon. The lowest zero that is sharp, or has little loss, is the plasmon at 20.32 eV.", "The mean ε₂ of the transitions between bands is already over 1 at 0.3 eV, the lowest energy that is looked at, so no onset is given. A clear window, in which it stays under 1 just above the plasmon, is looked for only where the plasmon lies under 5 eV.", "The absorption of a small sphere of it in water has no strong, clear peak between 0.5 and 5 eV, but rises to 60 μm² per μm³ by 5 eV. The sphere's plasmon needs ε₁ near −3.5 and a small ε₂.", "From 2.88 eV to 3.32 eV, ε₁ is negative for one polarisation and positive for another, and that is the widest of several such stretches. But to count as hyperbolic it has to be larger in size than ε₂ in both, and no such range is 0.05 eV wide. Within that stretch it comes nearest at 3.00 eV, where ε is 1.5 + 12i across c and −1.1 + 12i along c."]}, "run_times": {"this_property": ["r²SCAN single point with independent-particle optics (7 atoms, 784 k-points, 111 bands, k·p interpolation between the k-points): 83 s on 4 vCPUs (AMD EPYC)."]}}